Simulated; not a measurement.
{"formula": "SrRu2Sn2B", "space_group": "P4/mmm", "property": "Bader charges", "method": {"name": "r²SCAN, with Bader's analysis of the density", "program": "our DFT code", "known_error": "In our tests on over 100 crystals, our DFT code's and VASP's mean charges of an element differed by 0.01 e in the median, and by about 0.3 e at most, in perchlorates, where our DFT code's match a calculation with all the electrons."}, "notes": ["A Bader charge is not an oxidation state: in a salt it's usually smaller, and in an alloy it also counts how the atoms share the space.", "Our own script averages the atoms' charges, and gives any maximum of the density on a bond between two like atoms of a non-metal or metalloid to those atoms.", "Electrons between the atoms, as in an electride, count as an atom's unless the density has a maximum there.", "The values leave out spin–orbit coupling."], "structure": {"cell": {"a": 4.276, "c": 6.271}, "sites": [["Sr", "1a", 0, 0, 0], ["Ru", "2e", 0, 0.5, 0.5], ["Sn", "2h", 0.5, 0.5, 0.2381], ["B", "1b", 0, 0, 0.5]], "relaxed_in": "r²SCAN", "starting_structure": "a calculated one from the Alexandria database"}, "values": {"mean_charges_e": {"Sr": 1.35, "Ru": -0.47, "Sn": -0.07, "B": -0.27}, "mean_basin_volumes_Å3": {"Sr": 18.6, "Ru": 18.4, "Sn": 24.4, "B": 10.3}}, "ground_state": {"method": "r²SCAN", "program": "our DFT code", "energy_above_hull_meV_per_atom": 34, "magnetic_order": "none"}, "run_times": {"this_property": ["Our DFT code, r²SCAN single point with Bader charges (6 atoms, 768 k-points): 21 s on 4 vCPUs (AMD EPYC)."]}}